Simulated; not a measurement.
{"formula": "Rb2UTe3", "space_group": "C2/m", "property": "effective masses", "method": {"name": "r²SCAN+rVV10 without spin–orbit coupling or phonons, as the bare bands' conductivity masses, averaged over each edge's carriers at 300 K", "program": "The DFT code and BoltzTraP2 26.3.1"}, "notes": ["A carrier's mass is the harmonic mean over directions.", "The distance to the next band is the least at one k-point, among the states within 0.1 eV of the edge.", "The moments are held in their order, which a real crystal may have lost at 300 K. Another order, even of nearly the same energy, can halve or double a heavy mass.", "Values are capped at 50 mₑ. A heavier mass is only rough, and the interpolation's noise can make it far too light.", "In reality an actinide's 5f bands are much changed by spin–orbit coupling and by correlation, which are left out, so the figures for any edge that is made of them are only a rough guide.", "Coordinates of k are in the reciprocal axes of the conventional cell.", "The remaining notes are on the crystal's structure and ground state.", "A partly filled 5f shell has several states in r²SCAN, and a calculation can end in one that is up to 0.1 eV per atom above the lowest, with another gap and another ranking of the magnetic orders.", "The ground state's moments on uranium are the spins alone, without the orbital moments that spin–orbit coupling brings. The real moments on uranium, and their order, may be quite different, or they may vanish.", "With moments on an open 5f shell, the gap in r²SCAN+rVV10 was typically one to two thirds of HSE06's in our tests, both without spin–orbit coupling, which may narrow them.", "With spin–orbit coupling a gap in r²SCAN+rVV10 is usually too narrow, so it needn't be nearer the real one than the gap without.", "r²SCAN+rVV10 can choose the wrong magnetic order, or give one to a crystal that really has none."], "caution": "Some of these results are doubtful; see the notes after them.", "values": {"electron_mass_mₑ": 7.5, "electron_masses_by_direction_mₑ": {"along a": 4.3, "along b": 6.2, "normal to the ab plane": "over 50"}, "electron_density_of_states_mass_mₑ": 12, "effective_density_of_conduction_states_at_300_K_per_cm3": 1e+21, "conduction_bottom_at": "zone-boundary point k = (0.5, 0.5, −0.5)", "distance_to_the_next_conduction_band_of_its_spin_eV": 0.02, "hole_mass_mₑ": 4.0, "hole_masses_by_direction_mₑ": {"at 4° from a": 2.9, "along b": 3.0, "at 4° from the normal to the ab plane": 14}, "hole_density_of_states_mass_mₑ": 6.2, "effective_density_of_valence_states_at_300_K_per_cm3": 3.9e+20, "valence_top_at": "near k = (0.64, 0, −0.51)", "distance_to_the_next_valence_band_of_its_spin_eV": 0.0}, "structure": {"cell": {"a": 8.133, "b": 14.067, "c": 8.877, "beta": 107.94}, "sites": [["Rb", "2a", 0, 0, 0], ["Rb", "2d", 0, 0.5, 0.5], ["Rb", "4g", 0, 0.3491, 0], ["U", "4h", 0, 0.1683, 0.5], ["Te", "4i", 0.1943, 0, 0.7043], ["Te", "8j", 0.2396, 0.1882, 0.289]], "relaxed_in": "r²SCAN+rVV10", "starting_structure": "a calculated one from the Materials Project"}, "ground_state": {"method": "r²SCAN+rVV10", "program": "dft", "energy_above_hull_meV_per_atom": 6, "magnetic_order": "antiferromagnetic", "kind_of_order_is_decided_in_this_method": false}, "notes_on_the_results": {"notes": ["Electrons, whose edge lies at the zone-boundary point k = (0.5, 0.5, −0.5): 4.29 mₑ along a, 6.23 along b and 150 normal to the ab plane, with a harmonic mean of 7.49. Their density-of-states mass, with all bands and valleys, is 12.1 mₑ. At the edge's own wavevector, the next band of its spin lies 0.15 eV higher. Among the states within 0.1 eV of the edge, that vertical distance falls to about 0.02 eV.", "HSE06 puts the valence top at Γ, so the holes' masses may differ from these.", "The gap of these bands, 0.71 eV, is well under HSE06's, 1.96, so their edges may be other states than the real ones, or have other shapes.", "The remaining notes are on the crystal's structure and ground state.", "The crystal lies 6 meV per atom above another structure of this formula, one from the Materials Project in space group C2/m, which starts out like this one and relaxes to a lower minimum.", "The lower structure of this formula is probably the crystal itself, calculated on other k-points, so the energy above the hull may be only their error."], "on_the_method": {"known_error": "We have no test on magnets or on bands as narrow as its electrons' and holes', whose masses depend strongly on the functional, and whose real carriers often hop as small polarons."}}, "run_times": {"this_property": ["r²SCAN+rVV10 single point with band energies, 6 runs (12 atoms, 100 k-points, spin-polarised): from 36 s (bands at 1 k-point) to 2.8 min (bands at 320 k-points) on 16 vCPUs, summing to 8.4 min.", "BoltzTraP2, band interpolation and Boltzmann transport (12 atoms, 8 bands, 297 irreducible k-points): 6 s on 4 vCPUs (AMD EPYC).", "Together these used 2.3 vCPU-hours."]}}